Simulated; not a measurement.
{"molecule": "Zn(EtCp)", "what": "The cross section and rate for the ionisation of (ethylcyclopentadienyl)zinc by electrons, with its polarisability, in the gas", "formula": "C7H9Zn", "ligands": {"EtCp": "ethylcyclopentadienyl"}, "about": "Each species is calculated as one molecule in vacuum, in its lowest form found. Molecules are chosen to fill series, and some have never been made.", "series": ["The ions of M(EtCp), in the gas", "The ions of ZnX, in the gas"], "method": {"structure": "The lowest form found of the neutral, a doublet, from starts that the learned potential OrbMol-v2 proposed. It was relaxed in ωB97X-D3(BJ), in PySCF.", "cross_section": "The binary-encounter-Bethe (BEB) model of Kim and Rudd (Phys. Rev. A 50, 3954), a formula with no fitted constant, on the binding and kinetic energies of Hartree–Fock orbitals from PySCF 2.15.1. Those are in def2-TZVP. The level with the largest share (99%) of the orbital that ωB97X-D3(BJ)'s ion lacks is moved to ωB97M-V's vertical ionisation energy, as is any that lies above that, and the others keep Hartree–Fock's energies, which are often too deep. The rates depend strongly on those levels, so they're rougher than the peak. It's the total over all the ions that a collision gives, but leaves out excitation followed by autoionisation. Orbitals of like energies are listed together. Atoms beyond Ne have that basis uncontracted, and SBKJC core potentials, after Huo and Kim (Chem. Phys. Lett. 319, 576). Ionisation from those cores is left out.", "on_G₀W₀'s_levels": "The same sum, on ωB97X-D3(BJ)'s orbitals in that basis, with their binding energies from PySCF's G₀W₀ (density-fitted, by analytic continuation), and with no level moved. Each estimates a band of the photoelectron spectrum, without spin–orbit coupling, though beyond about 20 eV a real band often breaks up into satellites. Levels that DFT puts deeper than 40 eV only keep DFT's energies, and are marked so. A level's make-up is Löwdin's, in the free atoms' orbitals. Each spin has levels of its own, which only roughly stand for the ion's multiplets.", "dipole_and_polarisability": "ωB97M-V without its VV10 term, in PySCF, with all electrons in x2c-TZVPPall and diffuse functions. The polarisability is the electronic part alone, from the dipole in small static fields."}, "checks_against_measurements": ["On 13 measured peak cross sections of main-group molecules (etchants, CO2 and halides of Si, Ga, Ge and Sn), BEB on Hartree–Fock's levels is off by a mean of 1.54 Å² (20.6%), and it misses the limits that were set beforehand (20% in values, 50% in their differences, and 85% of those with the right sign). Its mean signed error is -9.8%, and its largest is 3.71 Å². Its differences between related molecules are 38% off, and 10 of the 11 that are clearly not zero have the right sign. On those 13, BEB on G₀W₀'s levels is off by 22.7%, and misses the limits too. On 7 more (alcohols, oxides of nitrogen and C2H2), which are too few to judge, the two are off by 12.5% and 20.6%, or 16.1% and 19.5% with a rough value for SiMe4.", "The rates, and the cross sections away from the peak, aren't checked.", "On 240 measured photoelectron bands up to 20 eV, of 50 small closed-shell molecules with no metal (matched in order), G₀W₀ is off by a mean of 0.24 eV (1.6%) and at most 1.0 eV, which passes the limit of 3% that was set beforehand. On 58 measured first bands of closed shells, many with heavy atoms, G₀W₀ is off by a mean of 0.15 eV (1.3%) and at most 0.5 eV, which passes the limit of 3% that was set beforehand. Radicals' aren't checked.", "On 16 measured polarisabilities (of hydrides, halides, three metallocenes and OsO4), ωB97M-V is off by a mean of 0.31 Å³ (3.6%), which passes the limit of 6% that was set beforehand, as do its trends. It had no case like this one, so this counts as unchecked."], "vertical_ionisation_energy_eV": {"ωB97M-V": 7.64, "PBE0-D3(BJ)": 7.69, "r²SCAN-D4": 7.88, "B2GP-PLYP-D3(BJ)": 7.68}, "Hartree–Fock_orbitals_[binding_eV,kinetic_eV,electrons]": [[7.6, 15.6, 1, "moved to the ionisation energy"], [8.3, 32.8, 2], [8.6, 31.7, 2], [13.1, 34.1, 3], [13.3, 35.8, 1], [13.7, 32.0, 2], [14.3, 35.7, 2], [14.8, 33.7, 4], [15.1, 29.8, 2], [15.8, 30.0, 2], [16.7, 24.6, 2], [18.4, 36.9, 2], [19.5, 46.6, 2], [20.1, 51.0, 2], [21.4, 289.0, 10], [23.0, 44.4, 2], [25.9, 44.1, 4], [28.6, 36.5, 2], [32.0, 37.8, 2], [106.0, 151.1, 6], [158.2, 79.1, 2], [305.6, 435.9, 14]], "BEB_cross_section_Å²": {"8 eV": 0.0676, "10 eV": 1.06, "12 eV": 2.17, "15 eV": 3.87, "20 eV": 7.61, "30 eV": 13.2, "50 eV": 17.9, "70 eV": 18.8, "100 eV": 18.3, "200 eV": 14.7, "500 eV": 8.91, "1000 eV": 5.51}, "its_peak": {"eV": 74, "Å²": 18.9}, "BEB_rate_coefficient_for_Maxwellian_electrons_m³_per_s": {"kT = 2 eV": {"value": 1.1e-15, "with_the_methods'_highest_and_lowest_ionisation_energies": [1.1e-15, 1.1e-15]}, "kT = 3 eV": {"value": 6.4e-15, "with_the_methods'_highest_and_lowest_ionisation_energies": [6.1e-15, 6.4e-15]}, "kT = 5 eV": {"value": 3.2e-14, "with_the_methods'_highest_and_lowest_ionisation_energies": [3.1e-14, 3.2e-14]}, "kT = 10 eV": {"value": 1.4e-13, "with_the_methods'_highest_and_lowest_ionisation_energies": [1.4e-13, 1.4e-13]}}, "on_G₀W₀'s_levels": {"G₀W₀_levels_[binding_eV,kinetic_eV,electrons,make-up]": [[7.7, 18.9, 1, "82% Zn 4s"], [8.3, 38.1, 2, "92% C 2p"], [8.5, 37.4, 2, "96% C 2p"], [12.2, 35.9, 4, "69% C 2p, 28% H 1s"], [12.7, 33.8, 2, "71% C 2p, 26% H 1s"], [13.1, 37.4, 2, "76% C 2p, 20% H 1s"], [13.4, 41.9, 2, "71% C 2p, 24% H 1s"], [13.6, 35.7, 3, "74% C 2p"], [13.9, 33.5, 1, "74% C 2p"], [14.5, 36.5, 2, "70% C 2p"], [15.4, 34.9, 2, "66% C 2p, 24% H 1s"], [16.2, 213.4, 2, "66% Zn 3d, 24% C 2p"], [16.5, 287.2, 8, "94% Zn 3d"], [17.0, 105.5, 2, "44% C 2p, 28% Zn 3d"], [17.6, 52.3, 2, "48% C 2p, 24% H 1s"], [17.9, 42.6, 2, "50% C 2p, 23% C 2s"], [20.4, 38.0, 2, "38% C 2s, 31% C 2p"], [22.2, 42.5, 4, "54% C 2s, 29% C 2p"], [24.6, 37.0, 2, "60% C 2s, 20% H 1s"], [26.8, 38.2, 2, "65% C 2s, 24% C 2p"], [90.2, 150.4, 6, "100% Zn 3p", "DFT's"], [137.4, 78.7, 2, "99% Zn 3s", "DFT's"], [279.6, 435.5, 14, "99% C 1s", "DFT's"]], "BEB_cross_section_Å²": {"8 eV": 0.0549, "10 eV": 0.999, "12 eV": 2.02, "15 eV": 4.24, "20 eV": 8.54, "30 eV": 14.8, "50 eV": 19.8, "70 eV": 20.8, "100 eV": 20.3, "200 eV": 16.5, "500 eV": 10.0, "1000 eV": 6.21}, "its_peak": {"eV": 74, "Å²": 20.9}, "BEB_rate_coefficient_for_Maxwellian_electrons_m³_per_s": {"kT = 2 eV": 1.1e-15, "kT = 3 eV": 6.6e-15, "kT = 5 eV": 3.4e-14, "kT = 10 eV": 1.6e-13}, "agreement": "Its first level, at 7.67 eV, is within 1% of ωB97M-V's vertical ionisation energy. Its peak is 11% above that on Hartree–Fock's levels, and its rate at kT = 3 eV is 4% above theirs."}, "in_ωB97M-V": {"dipole_moment_D": 0.43, "mean_polarisability_Å³": 16.3}, "atoms_in_ωB97X-D3(BJ)_Å": "Zn 0.000 0.000 0.000; C 1.761 -0.685 1.303; C 1.864 -1.360 0.048; C 3.013 -1.286 -0.927; C 3.548 0.127 -1.164; C 0.708 -2.187 -0.082; C -0.096 -2.032 1.087; C 0.556 -1.105 1.944; H 2.492 0.009 1.717; H 2.692 -1.729 -1.884; H 3.832 -1.928 -0.556; H 3.908 0.583 -0.228; H 2.762 0.783 -1.574; H 4.390 0.119 -1.874; H 0.494 -2.844 -0.926; H -1.039 -2.541 1.290; H 0.205 -0.776 2.922", "run_times": ["ωB97X-D3(BJ) relaxations of a neutral species, with its vibrations, and its single points in four functionals and with spin–orbit coupling, and its ions at that structure, its Hartree–Fock orbitals and its dipole in small fields, in PySCF (17 atoms): 1,059 s on 8 vCPUs (AMD EPYC).", "ωB97X-D3(BJ) single points of a neutral and its cation, with the neutral's Hartree–Fock orbitals and G0W0 levels, in PySCF (17 atoms): 246 s on 8 vCPUs (AMD EPYC)."]}